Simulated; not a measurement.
{"property": "capture of carriers at a defect's level", "host": "α-quartz SiO₂", "formula": "SiO2", "space_group": "P3_221", "defect": "C on a site of Si next to Mg on a site of Si", "symbol": "C_Si–Mg_Si", "level": "(0/-1)", "method": "Every value is calculated by DFT, and not measured, in our plane-wave PAW DFT code. Each is under its method's name: the screened hybrid HSE06; DD-r²SCAN, which is r²SCAN with a share of 1/ε∞ = 0.417 of unscreened exact exchange; the middle-range hybrid HISS; or plain r²SCAN, whose gap is too narrow. The cell has 144 sites, on r²SCAN's lattice, with one mean-value k-point and smooth cutoffs centred on 510 eV (HSE06 and HISS) and 540 eV (DD-r²SCAN and r²SCAN). Each charge's start came from a search of many sites, shapes and spins in r²SCAN and HSE06, on an earlier build. HSE06 relaxed those starts. To find two states that a downhill path joins, one charge's structure is then given the other charge and relaxed. Each method relaxed both states at those spins, and followed each along the line through the minima, with closed shells kept unpolarised. Lower electronic states were searched for at both minima's structures, and not at the other points. The points take a looser SCF tolerance than the default, which moved a test's energy by under 0.2 meV. Where the carrier leaves its orbital on the defect, the difference of the two curves is extended as a straight line. Levels have Kumagai and Oba's correction (Phys. Rev. B 89, 195205), and count from that method's own band edges. The ions beyond the cell are added, as a second vibration that a point charge displaces, to the relaxation energies, Huang–Rhys factors, light, barriers and cross-sections. Cross-sections follow Alkauskas, Yan and Van de Walle (Phys. Rev. B 90, 075202), on each method's anharmonic curves. All take HSE06's electron–phonon coupling with the bands within 26 meV of the edge, uncorrected for the cell's charge, and a point charge's Sommerfeld factor at HSE06's harmonic mean mass. That analysis is by our own code. There is no spin–orbit coupling, dispersion term, vibrational entropy or narrowing of the gap by vibrations.", "lab_check": {"result": "This kind missed most of the marks that were set before it was compared with measurements. Only its levels passed. The figures are HSE06's, mostly for Si, Ge and GaN, and no gate oxide or silicon nitride was checked.", "levels": "Passed in HSE06 and DD-r²SCAN, and missed in the other two. 55 of 57 were found, and missed by 0.13 eV on average (10% of the gap), and by up to 0.67. DD-r²SCAN's missed by 0.13, HISS's by 0.18 and r²SCAN's by 0.28. Differences within a host missed by 0.14 eV, which is 90% of their mean size, though those over 0.2 eV had the right sign in 93% of pairs. The only three in oxides (Ga₂O₃ and ZnO) were all about 0.4 eV too shallow (34 to 71% of their depth). HSE06's gaps of GaN and AlN are 8% too narrow, and the other hybrids' 5 to 16% too wide. Oxides' gaps may be further off.", "relaxation_energies": "Missed. 20 were too large by 0.17 eV on average (53% of the measured mean), as an offset and not a factor, and the other hybrids' were larger still. In GaN about 0.07 eV of that comes from how the measured ones are defined. Changes within a host were good to 28%, and those over 0.1 eV had the right sign in 96% of pairs. Ten phonon energies were 37% too low, largely as they leave out the ions beyond the cell.", "light": "Missed. All 16 energies were too low, by 0.45 eV on average (17%; DD-r²SCAN's missed by 12% and HISS's by 11%) and by up to 1.3 in ZnO, though changes over 0.2 eV within a host all had the right sign. Ten widths in GaN were within 11% on average, but their order was unreliable.", "cross_sections": "Missed badly. 30 of 44 got a value. The 16 that release under three times their relaxation energy were off by a median factor of 10, and by up to 10⁵. The other 14 were off by a median factor of about 6,000, and by up to 10¹⁰ or more, nearly all too low, as were all 7 at attractive centres.", "barriers": "Missed. The cross-sections' own had a value for only 11, which missed by 0.02 eV on average, or as much as their size. Of the 16 classical barriers on the curves, 8 were under 0.1 eV, and the rest were 0.12 to 2.3 eV. So a high barrier or a small cross-section here doesn't show that the real capture is slow."}, "known_error": "A random sample, of 69 levels of 25 defects, was repeated in HSE06 in a cell about twice as large, at one k-point. In gaps over 2 eV the levels moved by 0.3% of the gap on average, the relaxation energies by 1.5% of their mean and the barriers by 5% of theirs. In narrower gaps those were 1.3%, 7% and 27%, the last mostly in a few cases. Cross-sections typically moved under twofold, but at worst by over 10⁵ (in Ge). By the later, fuller set of those repeats, about one in nine distances between the minima, and one in seven Huang–Rhys factors, moved by 10% or more. Searching 26 crossings in all coordinates changed their barriers by about 20% of their mean, and lowered 5 by over 0.1 eV. In a small cell, VASP's HSE06 repeated 172 sums of the two relaxation energies to 0.3% of their mean in the wider gaps, and to 0.5% in the narrower. In one more it ended in another electronic state, and was 55% higher. A barrier that rests on an extended curve is rough. Searching 61 defects again, with three times the random moves, found a lower state at 7 of their 183 stable charges (4%).", "definitions": "Q is the mass-weighted distance along the straight line from the higher charge's minimum (x = 0) to the lower's (x = 1). A charge's relaxation energy is its energy at the other's structure above its own minimum. Its phonon energy is from the cell's curvature along Q about that minimum, and its Huang–Rhys factor counts the phonons in its relaxation. A barrier on the curves is the least classical energy at which the two states meet, with the carrier at its band's edge. Tunnelling or a crossing off the line can make a real activation energy far lower, and a repulsive centre's field adds to it. Marcus's is (released − λ)²/4λ, for the mean relaxation energy λ, where the two are within twofold. A capture is inverted if it releases more than the final charge's relaxation energy. Light's energies are vertical ones, between the level and that band's edge. They're given where they lie in the gap and both charges keep the carrier on the defect, and don't show that it glows. A width is at half height, for a Gaussian. It takes one vibration along the line for all those in the cell, and so is narrower than they would give wherever soft and stiff ones both take part. A cross-section is for direct capture by many phonons alone, into one final structure, and is the coefficient over √(3kT/m), with the density-of-states mass. It leaves out capture through excited or hydrogen-like states, other vibrations, Auger capture and light, so a real one can be far larger. The carrier is taken to be in its band, though many oxides trap holes by themselves. A host's atom between the sites, with an empty site beside it, has sometimes just swung aside by about 1 Å, with its bonds whole. A small v is a vacancy.", "notes_with_values_in_HSE06_unless_they_name_another_method": ["Some of these results are doubtful; see the notes after them."], "band_gap_eV": {"HSE06": 7.82, "DD-r²SCAN": 10.58, "HISS": 8.97, "r²SCAN": 6.61}, "level_above_valence_band_eV": {"HSE06": 2.28, "DD-r²SCAN": 3.53, "HISS": 2.84, "r²SCAN": 1.27}, "distance_between_the_minima_u½Å": {"HSE06": 11.82, "DD-r²SCAN": 12.62, "HISS": 12.28, "r²SCAN": 11.24}, "longest_move_of_an_atom_Å": {"HSE06": 1.76, "DD-r²SCAN": 1.76, "HISS": 1.75, "r²SCAN": 1.7}, "part_of_each_relaxation_energy_from_ions_beyond_the_cell_eV": 0.33, "states": [{"charge": 0, "net_spin_μB": 0, "structure_in_HSE06": "One O lies between the sites, with 1 O at 1.46 Å and 1 Si at 1.72 Å. One Mg lies 0.32 Å from a 4-fold site of Si, with 4 O at 1.84 to 2.09 Å. One C lies 0.89 Å from a 4-fold site of Si, with 3 O at 1.21 to 1.31 Å. A 2-fold site of O is empty, 1.66 Å from the O, 3.48 Å from the Mg and 2.49 Å from the C.", "relaxation_energy_eV": {"HSE06": 2.56, "DD-r²SCAN": 3.77, "HISS": 3.45, "r²SCAN": 1.39}, "phonon_energy_meV": {"HSE06": 44, "DD-r²SCAN": 46, "HISS": 48, "r²SCAN": 38}, "Huang_Rhys_factor": {"HSE06": 54.0, "DD-r²SCAN": 77.0, "HISS": 68.0, "r²SCAN": 31.0}}, {"charge": -1, "net_spin_μB": 1, "structure_in_HSE06": "One Mg lies on a 4-fold site of Si, with 4 O at 1.87 to 2.01 Å. One C lies 0.81 Å from a 4-fold site of Si, with 3 O at 1.21 to 1.32 Å. Those two atoms are 3.11 Å apart.", "relaxation_energy_eV": {"HSE06": 5.03, "DD-r²SCAN": 5.84, "HISS": 5.65, "r²SCAN": 4.62}, "phonon_energy_meV": {"HSE06": 19, "DD-r²SCAN": 19, "HISS": 19, "r²SCAN": 18}, "Huang_Rhys_factor": {"HSE06": 250.0, "DD-r²SCAN": 290.0, "HISS": 280.0, "r²SCAN": 240.0}}], "electron_capture": {"reaction": "C_Si–Mg_Si(0) + e⁻ → C_Si–Mg_Si(-1)", "centre": "neutral", "energy_released_eV": {"HSE06": 5.54, "DD-r²SCAN": 7.05, "HISS": 6.13, "r²SCAN": 5.34}, "barrier_rests_on_an_extended_curve_in": "HSE06, DD-r²SCAN and r²SCAN", "barrier_on_the_curves_eV": {"HSE06": 0.02, "HISS": 0.02, "r²SCAN": 0.04}, "Marcus's_barrier_eV": {"HSE06": 0.2, "DD-r²SCAN": 0.26, "HISS": 0.14}, "emitted_light_eV": {"HSE06": 0.51, "DD-r²SCAN": 1.21, "HISS": 0.48, "r²SCAN": 0.72}, "doubts_on_the_cross_section": "In HSE06, DD-r²SCAN and r²SCAN the curves cross close to the minimum at which the coupling was taken, where a coupling that is linear in the move vanishes, so the cross-section may be off tenfold or more, mostly by being too small.", "direct_multiphonon_cross_section_at_300_K_cm²": {"HSE06": 5.1e-16, "DD-r²SCAN": 1.7e-16, "r²SCAN": 5.9e-16}, "its_range_among_the_hybrids_in_decades": 0.5, "in_HSE06": {"coupling_eV_per_u½Å": 0.12, "coupling_taken_at": "C_Si–Mg_Si(0)", "Sommerfeld_factor_at_300_K": 1.0, "coefficient_at_300_K_cm³_per_s": 8.6e-09, "cross_section_cm²": {"150 K": 6.2e-16, "450 K": 4.7e-16}, "its_activation_energy_near_300_K_eV": -0.01}}, "hole_capture": {"reaction": "C_Si–Mg_Si(-1) + h⁺ → C_Si–Mg_Si(0)", "centre": "attractive", "energy_released_eV": {"HSE06": 2.28, "DD-r²SCAN": 3.53, "HISS": 2.84, "r²SCAN": 1.27}, "barrier_on_the_curves_eV": {"HSE06": 0.05, "DD-r²SCAN": 0.03, "r²SCAN": 0.01}, "Marcus's_barrier_eV": {"HSE06": 0.15, "DD-r²SCAN": 0.08, "HISS": 0.16}, "absorbed_light_that_frees_the_carrier_eV": {"HSE06": 7.31, "DD-r²SCAN": 9.37, "HISS": 8.5, "r²SCAN": 5.89}, "no_cross_section": "No usable electron–phonon coupling was obtained."}, "agreement_between_methods": {"the_level_lies": {"in the gap's lower half": "HSE06, DD-r²SCAN, HISS and r²SCAN"}, "the_lower_barrier_on_the_curves_is": {"neither, within 0.05 eV or both too high": "HSE06 and r²SCAN", "the hole's": "DD-r²SCAN", "the electron's": "HISS"}, "the_electron's_capture_is": {"inverted": "HSE06, DD-r²SCAN, HISS and r²SCAN"}, "the_hole's_capture_is": {"not inverted": "HSE06, DD-r²SCAN, HISS and r²SCAN"}, "range_of_λ_among_the_hybrids_as_percent_of_its_mean": 23}, "atoms_in_HSE06": {"orbital_that_takes_the_carrier": "By Löwdin's projections at x = 0.5 and one k-point, which can make like atoms differ, it has 45% on O1 (mostly p), 26% on O5 (mostly p), 8% on O6 (mostly p) and 5% on O7 (mostly p), and 1% on the half of the atoms that is furthest from the defect.", "bonds_and_near_distances_that_change_most_Å_from_0_to_-1": ["O5–O1 1.457 → 3.311", "O5–Mg1 2.086 → 1.877", "Si2–O5 1.725 → 1.555", "O1–Si1 1.722 → 1.654", "Si2–O10 1.590 → 1.646", "O2–Mg1 1.963 → 2.012"], "columns": "atom | place at x = 0, in Å from the defect's middle | move to x = 1, in Å | moments at x = 0 and 1, in μB | Bader charges likewise", "nearest_atoms": ["Mg1 | -1.11 -0.65 1.64 | -0.18 0.00 -0.10 | 0.00 0.00 | 1.77 1.76", "C1 | 1.52 -0.97 0.04 | -0.09 0.07 0.02 | 0.00 0.00 | 2.44 2.44", "O1 | -0.96 0.46 -0.84 | 1.55 0.82 -0.11 | 0.00 0.87 | -0.81 -0.87", "O2 | 0.71 -0.93 0.94 | -0.08 0.13 0.01 | 0.00 0.01 | -1.33 -1.32", "O3 | 1.24 -1.44 -1.14 | -0.09 -0.03 0.06 | 0.00 0.00 | -1.41 -1.42", "O4 | 2.74 -0.52 0.20 | -0.07 0.04 -0.01 | 0.00 0.00 | -1.42 -1.42", "O5 | -2.06 0.39 0.11 | -0.22 -0.38 -0.01 | 0.00 0.01 | -0.89 -1.65", "Si1 | -0.97 1.70 -2.04 | 0.47 0.12 -0.05 | 0.00 0.04 | 3.32 3.33", "O6 | -1.25 0.63 2.95 | -0.06 -0.06 0.01 | 0.00 0.00 | -1.66 -1.66", "O7 | -2.21 -2.07 2.05 | 0.31 -0.23 0.13 | 0.00 0.00 | -1.66 -1.66", "O8 | 0.44 2.27 -2.66 | 0.08 0.17 -0.53 | 0.00 0.04 | -1.66 -1.65", "O9 | -1.72 0.92 -3.21 | 0.34 -0.23 0.43 | 0.00 0.00 | -1.67 -1.67", "Si2 | -3.66 -0.06 -0.37 | -0.12 -0.17 0.09 | 0.00 0.00 | 3.33 3.33", "O10 | -3.60 -1.31 -1.35 | -0.32 -0.07 -0.10 | 0.00 0.00 | -1.67 -1.68"]}, "curves_in_HSE06": {"columns": "x | Q in u½Å | the cell's energy in eV above its own minimum, of C_Si–Mg_Si(0) | of C_Si–Mg_Si(-1). Brackets mark a point that the curve leaves out, as one charge's electrons are changing their state there or before it, and a dash one that wasn't obtained.", "points": ["-0.24 | -2.82 | 2.588 | –", "-0.18 | -2.12 | 1.410 | –", "-0.12 | -1.45 | 0.620 | –", "-0.08 | -0.90 | 0.222 | (5.979)", "0.00 | 0.00 | 0.000 | 4.694", "0.10 | 1.18 | 0.273 | 2.981", "0.20 | 2.36 | 0.857 | 1.873", "0.30 | 3.55 | 1.447 | 1.263", "0.40 | 4.73 | 1.877 | 0.937", "0.50 | 5.91 | 2.114 | 0.735", "0.60 | 7.09 | 2.199 | 0.563", "0.70 | 8.27 | 2.206 | 0.383", "0.80 | 9.46 | 2.182 | 0.202", "0.90 | 10.64 | 2.175 | 0.058", "1.00 | 11.82 | 2.230 | 0.000", "1.16 | 13.72 | 2.554 | 0.187", "1.28 | 15.16 | 3.050 | 0.617", "1.42 | 16.76 | 3.854 | 1.407", "1.56 | 18.44 | 4.981 | 2.607"]}, "host_crystal": {"primitive_cell_Å": ["4.9192 0.0000 0.0000", "-2.4596 4.2602 0.0000", "0.0000 0.0000 5.4160"], "supercell_matrix": [[-2, 1, 0], [-2, -3, 0], [2, 1, 2]], "nearest_image_Å": 13, "means_over_directions_in_r²SCAN": {"optical_permittivity": 2.4, "static_permittivity": 4.5, "mean_longitudinal_optical_phonon_meV": 124}, "masses_of_one_band_and_valley_in_HSE06": {"electron": {"density_of_states": 0.49, "harmonic_mean": 0.49}, "hole": {"density_of_states": 4.2, "harmonic_mean": 3.0}}}, "notes_on_the_results": {"notes_with_values_in_HSE06_unless_they_name_another_method": ["This C_Si–Mg_Si(0) lies 0.21 eV above the lowest that was found at that charge, and so is metastable. The level between the two charges' lowest states is at 2.50 eV from the valence band's edge.", "At the other charge's structure C_Si–Mg_Si(0) has a lower electronic state than the one whose values are given: by 1.59 eV in HSE06 (net spin 2 μB), 2.75 eV in DD-r²SCAN (net spin 2 μB), 2.14 eV in HISS (net spin 2 μB) and 1.02 eV in r²SCAN (net spin 2 μB).", "In HSE06, DD-r²SCAN and HISS an atom moves by over 0.6 Å, so one straight vibration describes the change only roughly.", "In r²SCAN a curve has a hump between the minima, so the straight line is a poor path, and its barriers, phonon energies and cross-sections may be far off.", "A level that involves a strongly relaxed state can depend on the cell. "]}, "run_times": ["HSE06 relaxation and search for lower electronic states in our DFT code, 4 runs (144 atoms): 19 to 33 s each on one H100.", "HSE06 in our DFT code: both charges' relaxations, the points of both curves, and the searches for lower electronic states (144 atoms): 259 s on one H100.", "HSE06 relaxation of the perfect supercell, and band edges in the primitive cell, in our DFT code (144 atoms): 15 s on one H200.", "HSE06 electron–phonon couplings with the band edges in our DFT code (144 atoms): 55 s on one H100.", "DD-r²SCAN in our DFT code: both charges' relaxations, the points of both curves, and the searches for lower electronic states (144 atoms): 386 s on one H100.", "DD-r²SCAN relaxation of the perfect supercell, and band edges in the primitive cell, in our DFT code (144 atoms): 14 s on one H200.", "HISS in our DFT code: both charges' relaxations, the points of both curves, and the searches for lower electronic states (144 atoms): 346 s on one H100.", "HISS relaxation of the perfect supercell, and band edges in the primitive cell, in our DFT code (144 atoms): 24 s on one H200.", "r²SCAN in our DFT code: both charges' relaxations, the points of both curves, and the searches for lower electronic states (144 atoms): 1,150 s on 32 vCPUs (AMD EPYC 9755).", "r²SCAN relaxation of the perfect supercell, and band edges in the primitive cell, in our DFT code (144 atoms): 10 s on 32 vCPUs (AMD EPYC)."]}